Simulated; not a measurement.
{"material": "A free film of polar orthorhombic (Pca2₁) Hf0.5Zr0.5O2 with (011) faces, 8 layers of cations thick, at its crystal's own lattice, with 1 × (H2O taken up) on each face of the cell", "series": ["A free film of polar orthorhombic (Pca2₁) Hf0.5Zr0.5O2 with (011) faces, 8 layers of cations thick, at its crystal's own lattice, with both faces ended alike. What changes is the ending.", "A free film of a compound in the phase polar orthorhombic (Pca2₁) with (011) faces, 8 layers of cations thick, at its crystal's own lattice, with 1 × (H2O taken up) on each face of the cell. What changes is the compound.", "A free film of Hf0.5Zr0.5O2 with faces that come from the fluorite cube's {110}, 8 layers of cations thick, at its crystal's own lattice, with 1 × (H2O taken up) on each face of the cell. What changes is the phase and its face.", "A free film of polar orthorhombic (Pca2₁) Hf0.5Zr0.5O2 with (011) faces, 8 layers of cations thick, at its crystal's own lattice, with n × (H2O taken up) on each face of the cell. What changes is the number n.", "A free film of polar orthorhombic (Pca2₁) Hf0.5Zr0.5O2 with (011) faces, 8 layers of cations thick, at its crystal's own lattice, with 1 × (H2O taken up) on each face of the cell. What changes is what cancels the polarisation's bound charge."], "method": "Plane-wave PAW DFT in VASP 6.6.1, with static nuclei and a 600 eV cutoff, on a neutral periodic film of Zr8Hf8O34H4 with 14 Å of vacuum and a dipole correction. It was cut from the crystal's r²SCAN+rVV10 structure (indexed on a cell of 5.248, 5.039 and 5.061 Å at 90.0°, 90.2° and 90.0°), with a face of 5.248 × 7.142 Å at 89.9°. Hf and Zr fill alternate planes, which cross the film. Energies are on a 2×1 k-mesh that is shifted off Γ. Levels are on a 2×2 one with Γ, which can miss a band's edge, and so are HSE06's energies, as differences from r²SCAN+rVV10's. One-shot HSE06 is HSE06's energy and levels on r²SCAN+rVV10's orbitals, without self-consistency. There is no vibrational energy, substrate or electrode. The learned potential PET-MAD, with an electrostatic term of ours, relaxed 1307 arrangements of a face on 2 cuts of the crystal, with the inside held, and then 62 whole films. It also relaxed 1 start made from the forms that like films take at another thickness or strain, in a smaller cell or in a like compound, or from its own with Hf and Zr exchanged. With steps from PET-MAD, r²SCAN+rVV10 relaxed 7 structures, and this is the lowest that keeps the phase. The others ended +0.07, +0.08, +0.16, -0.16, +0.22 and -0.49 eV from it. No larger cell was searched, and no other phase unless this film or a like one fell into it. Every atom was free, with no symmetry. The other functionals' values are single points on that structure and on its crystal's. By our own marks, a film keeps its phase if at most a twentieth of its middle layers' bonds break, as few are new, and as vectors they lie within 0.35 Å of the crystal's on average. A bond that moves by over 1.2 Å counts as broken.", "known_errors": ["r²SCAN+rVV10's adsorption energies of water, with no vibrations, against 10 heats measured on oxides' powders: 39% off on average (our mark is 25%), and 10 are too large in size; the changes between them are 59% off (mark 50%), and 26 of 33 go the right way. This missed our marks.", "r²SCAN+rVV10's adsorption energies of water and ammonia, with no vibrations, against 6 from thermal desorption off single faces of TiO2 and MgO: 24% off on average (our mark is 25%), and 5 are too large in size; the changes between them are 40% off (mark 50%), and 6 of 6 go the right way. This met our marks.", "r²SCAN+rVV10's surface energies with water, against 7 measured on powders: 62% off on average (our mark is 25%), and 0 are too large in size; the changes between them are 92% off (mark 50%), and 13 of 17 go the right way. This missed our marks.", "The crystals' ionisation energies in HSE06, one-shot or self-consistent, against 9 from photoemission on oxides and GaN: 7% off on average (our mark is 10%), and 3 are too large in size; the changes between them are 71% off (mark 50%), and 24 of 27 go the right way. This missed our marks.", "A search with twice the effort, from another seed, found a lower form, by over 0.02 J/m², in 3 of 34 films with an ending or moved ions that keep their phase. The largest gain was 0.09 J/m², or 8% of their mean surface energy.", "The records give the forms so found, but a film with no such start may have missed as much.", "With hydrogen on the faces, the levels depend on which of several nearly tied arrangements is lowest. In 33 of our first 94 watered films with several forms, those within 0.1 eV of each other differed by over 0.5 eV in the vacuum's step, and by up to 1.9 eV, or 30% of an ionisation energy.", "In PBEsol, Quantum ESPRESSO's energies for each area differ from VASP's by 1.1% on average, in 82 of our bare films.", "On average over the 306 of our bare Hf0.5Zr0.5O2 films that had both, one-shot HSE06 differs from self-consistent HSE06 by 0.2% in the energy for each area, +0.05 eV (+0.6%) in the ionisation energy and +0.13 eV (+2.4%) in the gap."], "doubts": ["Some of these results are doubtful; see the notes after them."], "thickness_at_the_crystal's_density_nm": 1.43, "r²SCAN+rVV10_phase": "Of the 81 bonds that its middle has as cut, it has broken 0, and it has made 1 new. As vectors they lie 0.19 Å from the crystal's. The coordination there is 6.4. So it keeps its phase. It is only metastable, as another film that was found lies 0.49 eV a cell (31 meV per cation) lower in r²SCAN+rVV10, at the same lattice. Of the 81 bonds that that one's middle has as cut, it has broken 9, and it has made 8 new. As vectors they lie 0.60 Å from the crystal's. The coordination there is 6.3. So it has left its phase, as it was cut. Of the compound's crystals that we calculated, each turned and strained to fit, the nearest to its middle is tetragonal (P4₂/nmc), with the atoms a root-mean-square 0.21 Å off, and the next is polar orthorhombic (Pca2₁), at 0.44 Å. That is no close fit.", "energies": {"about": "The film's energy over that of its crystal and the gases, for the area of its two faces, so it's their mean. The cell takes up 2 H2O, as free molecules at 0 K.", "excess_energy_J_per_m2": {"r²SCAN+rVV10": 1.156, "r²SCAN": 0.954, "PBEsol": 0.88, "LDA": 0.962, "one-shot HSE06": 0.865, "spread_as_percent_of_the_main_value": 25}, "the_compound's_usual_phase": "monoclinic (P2₁/c)", "the_film's_energy_over_that_phase's_crystal_and_the_gases_meV_per_cation": {"r²SCAN+rVV10": 376.8, "r²SCAN": 333.6, "PBEsol": 312.5, "LDA": 324.6, "one-shot HSE06": 319.1}, "its_own_crystal's_part_of_that_meV_per_cation": {"r²SCAN+rVV10": 38.7, "r²SCAN": 54.6, "PBEsol": 55.2, "LDA": 43.3, "one-shot HSE06": 66.1}, "coverage": "2.67 × (H2O taken up) per nm²", "energy_of_the_change_from_the_bare_film_eV": {"for": "each (H2O taken up)", "r²SCAN+rVV10": -2.055, "r²SCAN": -1.926, "PBEsol": -1.807, "LDA": -2.143, "one-shot HSE06": -1.802, "methods_agree_on_the_sign": "yes"}}, "r²SCAN+rVV10_stress": {"about": "The film's stress beyond its crystal's, as the mean of its two faces. It's positive where a face would shrink, and x is along the cell's first axis.", "excess_stress_N_per_m": {"xx": -1.18, "yy": 0.1, "xy": -0.25}}, "r²SCAN+rVV10_polarisation": {"the_crystal's_bound_charge_by_formal_charges": "0.91 e on each face of the cell (39 μC/cm²), positive on the bottom", "cations'_mean_shift_against_the_anions_along_x_y_and_the_normal_A": {"in_the_crystal": [0.016, 0.204, -0.203], "in_the_film's_middle": [0.014, 0.19, -0.059]}, "about_that_shift": "The film's is the crystal's, plus the mean change in each middle cation's offset from the centre of the 8 anions that are its nearest in the unstrained crystal.", "that_shift_in_the_middle_along_the_crystal's_as_percent_of_it": 61}, "levels_eV": {"the_top's_vacuum_over_the_bottom's": {"r²SCAN+rVV10": 2.01, "r²SCAN": 2.01, "PBEsol": 1.83, "LDA": 1.84}, "about_the_edges": "Against the vacuum beside each face. The film's own edges are its last filled and first empty levels, wherever in the film they lie. The crystal's edges are those of the bulk, placed by the mean potential at the middle layers' cations, so they leave out surface states and confinement.", "the_film's_own_edges": {"r²SCAN+rVV10": {"top": {"ionisation_energy": 7.3, "electron_affinity": 4.05}, "bottom": {"ionisation_energy": 5.3, "electron_affinity": 2.04}, "gap": 3.26}, "one-shot HSE06": {"top": {"ionisation_energy": 8.1, "electron_affinity": 3.6}, "bottom": {"ionisation_energy": 6.1, "electron_affinity": 1.59}, "gap": 4.5}}, "the_crystal's_edges": {"r²SCAN+rVV10": {"top": {"ionisation_energy": 7.95, "electron_affinity": 3.38}, "bottom": {"ionisation_energy": 5.94, "electron_affinity": 1.37}, "gap": 4.58}, "one-shot HSE06": {"top": {"ionisation_energy": 8.71, "electron_affinity": 2.91}, "bottom": {"ionisation_energy": 6.7, "electron_affinity": 0.9}, "gap": 5.79}}, "change_in_the_crystal's_ionisation_energy_from_the_bare_film_as_the_faces'_mean": {"r²SCAN+rVV10": 0.7, "one-shot HSE06": 0.7, "methods_agree_on_the_sign": "yes"}}, "r²SCAN+rVV10_structure": {"about": "Coordinations are Hoppe's effective ones, with their weighted bond lengths. An anion's charge is Bader's, with its hydrogens'. A face's anions are those down to 1.2 Å under its outer layer of cations.", "space_group_within_0.05_A": "P1", "its_cut_leaves_two_like_faces": false, "the_crystal": {"coordination": 6.8, "bond_A": 2.139, "bader_charge_e": 2.67, "anions": ["4 O on 3 cations at 2.11 Å, -1.33 e", "4 O on 4 cations at 2.18 Å, -1.34 e"]}, "layers_of_cations_from_the_top": {"coordination": [5.7, 6.3, 6.6, 6.3, 6.5, 6.3, 6.9, 5.8], "bond_A": [2.093, 2.128, 2.127, 2.118, 2.127, 2.117, 2.148, 2.091], "bader_charge_e": [2.65, 2.66, 2.67, 2.67, 2.67, 2.66, 2.67, 2.62]}, "spacings_between_them_A": [1.579, 1.934, 1.673, 1.904, 1.708, 1.991, 1.447], "their_changes_from_the_crystal's_percent": [-11.1, 7.8, -5.8, 6.1, -3.8, 11.0, -18.6], "each_face's_anions_and_any_foreign_ones_inside": {"top": ["1 O on 2 cations at 2.03 Å, -1.27 e", "3 O on 3 cations at 2.09 Å, -1.30 e", "1 OH on 1 cation at 1.95 Å, -0.62 e", "1 OH on 2 cations at 2.21 Å, -0.71 e"], "bottom": ["3 O on 3 cations at 2.11 Å, -1.31 e", "1 OH on 1 cation at 2.01 Å, -0.67 e", "1 OH on 2 cations at 2.20 Å, -0.71 e"]}, "cell_A": [[5.248, 0.0, 0.0], [0.018, 7.142, 0.0], [0.0, 0.0, 31.4]], "fractional_positions": {"H": "0.5313 0.1314 0.7765; 0.1456 0.9284 0.7164; 0.6971 0.7097 0.2738; 0.7868 0.9789 0.2235", "O": "0.5460 0.2369 0.7578; 0.3294 0.9467 0.7122; 0.2614 0.5025 0.6972; 0.8248 0.8904 0.6949; 0.7334 0.4656 0.6884; 0.1233 0.2166 0.6556; 0.6126 0.1485 0.6400; 0.2218 0.7496 0.6389; 0.7185 0.7062 0.6282; 0.3262 0.4670 0.5925; 0.8433 0.3951 0.5856; 0.2547 0.0047 0.5811; 0.7571 0.9668 0.5746; 0.1292 0.7241 0.5367; 0.6305 0.6551 0.5255; 0.2180 0.2490 0.5229; 0.7145 0.2160 0.5190; 0.3468 0.9649 0.4805; 0.8518 0.9128 0.4680; 0.2877 0.5014 0.4658; 0.7819 0.4682 0.4631; 0.1358 0.2223 0.4245; 0.6293 0.1531 0.4086; 0.2263 0.7501 0.4081; 0.7213 0.7161 0.4040; 0.8416 0.4098 0.3607; 0.3230 0.4671 0.3577; 0.2708 0.0096 0.3530; 0.7691 0.9635 0.3434; 0.1859 0.7341 0.3026; 0.6867 0.6284 0.2987; 0.2716 0.2391 0.2915; 0.7869 0.2386 0.2915; 0.8867 0.9011 0.2421", "Zr": "0.4555 0.2508 0.6976; 0.9438 0.9782 0.6379; 0.4514 0.7463 0.5801; 0.9664 0.4750 0.5271; 0.4734 0.2376 0.4666; 0.9660 0.9842 0.4074; 0.4697 0.7507 0.3521; 0.0359 0.4645 0.3075", "Hf": "0.5203 0.7159 0.6852; 0.0140 0.4902 0.6443; 0.5144 0.2268 0.5789; 0.0158 0.9988 0.5253; 0.5315 0.7286 0.4645; 0.0270 0.4988 0.4149; 0.5433 0.2270 0.3434; 0.0321 0.0102 0.2959"}}, "notes_on_the_results": {"doubts": ["By formal charges, the crystal's polarisation and any moved ions leave over 11 μC/cm² on each face. So its energy and stress include those of the field and the changed polarisation throughout it, and aren't its faces' own.", "Any faces with which it leaves its phase are passed over, so its faces needn't be those that it has at other thicknesses.", "The bare film that its change counts from is only metastable, 0.35 J/m² over one that has left the phase, in r²SCAN+rVV10.", "No barrier towards the lower film was calculated, so this one may only rest on a shoulder on the way there."]}, "run_times": ["a crystal's r²SCAN+rVV10 relaxation in VASP, with steps from PET-MAD, 5 runs (12 to 24 atoms): 246 to 776 s each on 16 vCPUs (AMD EPYC, Intel Xeon).", "a search of the faces with the learned potential PET-MAD, 6 runs (48 to 54 atoms): 470 to 919 s each on 16 vCPUs (AMD EPYC, Intel Xeon).", "a film's r²SCAN+rVV10 relaxation in VASP, with steps from PET-MAD, 13 runs (48 to 54 atoms): 423 to 2,193 s each on 16 vCPUs (AMD EPYC, Intel Xeon).", "relaxations with the learned potential PET-MAD, 3 runs (48 to 54 atoms): 49 to 83 s each on 8 vCPUs (AMD EPYC, Intel Xeon).", "a film's single points in VASP, in r²SCAN+rVV10, r²SCAN, PBEsol and the LDA, with Bader's charges by critic2, 2 runs (48 to 54 atoms): 595 to 896 s each on 16 vCPUs (AMD EPYC, Intel Xeon).", "a film's one-shot HSE06 single point in VASP, after one in r²SCAN+rVV10, 2 runs (48 to 54 atoms): 780 to 799 s each on 16 vCPUs (AMD EPYC).", "a crystal's single points in VASP, in r²SCAN+rVV10, r²SCAN, PBEsol and the LDA, with Bader's charges by critic2 (12 atoms): 135 s on 8 vCPUs (AMD EPYC).", "a crystal's one-shot HSE06 single point in VASP, after one in r²SCAN+rVV10, 3 runs (12 atoms): 174 to 210 s each on 8 vCPUs (AMD EPYC).", "a crystal's single points in VASP, in r²SCAN+rVV10, r²SCAN, PBEsol and the LDA, with Bader's charges by critic2, 2 runs (12 atoms): 169 to 322 s each on 16 vCPUs (AMD EPYC).", "a film's HSE06 single point in VASP, after one in r²SCAN+rVV10 (48 atoms): 4,811 s on 32 vCPUs (AMD EPYC).", "a crystal's HSE06 single point in VASP, after one in r²SCAN+rVV10 (12 atoms): 1,441 s on 32 vCPUs (AMD EPYC).", "a molecule's r²SCAN+rVV10 relaxation in VASP, and its single points in the other functionals (3 atoms): 457 s on 16 vCPUs (AMD EPYC)."]}